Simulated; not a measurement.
{"formula": "ZnSe", "space_group": "P4_2/mnm", "property": "effective masses", "method": {"name": "r²SCAN without spin–orbit coupling or phonons, as the bare bands' conductivity masses, averaged over each edge's carriers at 300 K", "program": "The DFT code and BoltzTraP2 26.3.1", "known_error": "In our tests against HSE06 with spin–orbit coupling, r²SCAN's mean masses were 8% off for the electrons of 12 semiconductors and 13% off for the holes of nine, which were mostly too light."}, "notes": ["A carrier's mass is the harmonic mean over directions.", "The distance to the next band is the least at one k-point, among the states within 0.1 eV of the edge.", "Spin–orbit coupling splits a degenerate valence top, and can make the holes' density-of-states mass lighter.", "The remaining notes are on the crystal's structure and ground state.", "The gap in r²SCAN is typically 20 to 30% too narrow, by our tests."], "values": {"electron_mass_mₑ": 0.15, "electron_masses_by_direction_mₑ": {"in the ab plane": 0.15, "along c": 0.13}, "electron_density_of_states_mass_mₑ": 0.14, "effective_density_of_conduction_states_at_300_K_per_cm3": 1.3e+18, "conduction_bottom_at": "Γ", "distance_to_the_next_conduction_band_eV": 1.19, "hole_mass_mₑ": 1.1, "hole_masses_by_direction_mₑ": {"in the ab plane": 1.1, "along c": 1.2}, "hole_density_of_states_mass_mₑ": 2.0, "effective_density_of_valence_states_at_300_K_per_cm3": 7e+19, "valence_top_at": "Γ", "distance_to_the_next_valence_band_eV": 0.0}, "measured": ["Measured on ZnSe (phase not stated): electron mass 0.16 m_e (4.2 K, photoluminescence).", "Measured on ZnSe (zincblende, F-43m): electron mass 0.17 m_e (300 K, density-of-states).", "Measured on ZnSe (F-43m): electron mass 0.142 m_e (from low-temperature measurements).", "Measured on ZnSe (zincblende, F-43m): electron mass 0.14 m_e (300 K).", "Measured on ZnSe (zincblende, F-43m): electron mass 0.14 m_e.", "Measured on ZnSe (cubic, F-43m): electron mass 0.17 m_e.", "Measured on ZnSe (F-43m): electron mass 0.142 m_e.", "Measured on ZnSe (phase not stated): hole mass 0.6 m_e (300 K, zincblende and wurtzite not distinguished).", "Measured on ZnSe (zincblende, F-43m): hole mass 0.6 m_e (300 K).", "Measured on ZnSe (F-43m): hole mass 0.6 m_e (density-of-states).", "Measured on ZnSe (zincblende, F-43m): hole mass 0.6 m_e."], "structure": {"cell": {"a": 6.889, "c": 4.029}, "sites": [["Zn", "4f", 0.1737, 0.1737, 0], ["Se", "4g", 0.1872, 0.8128, 0]], "relaxed_in": "r²SCAN", "starting_structure": "a calculated one from the Alexandria database"}, "ground_state": {"method": "r²SCAN", "program": "dft", "energy_above_hull_meV_per_atom": 53, "magnetic_order": "none"}, "notes_on_the_results": {"notes": ["Two bands meet at the valence top, to within 5 meV.", "The remaining notes are on the crystal's structure and ground state.", "The crystal lies 53 meV per atom above another structure of this formula, a measured one (COD 9008857) in space group F-43m."]}, "run_times": {"this_property": ["r²SCAN single point with band energies, 5 runs (8 atoms, 48 k-points): from 8 s (bands at 1 k-point) to 28 s (bands at 99 k-points) on 4 vCPUs (Intel Xeon), summing to 96 s.", "r²SCAN single point with band energies, 2 runs (8 atoms, 48 k-points, bands at 320 k-points): 6 to 8 s each on 16 vCPUs.", "BoltzTraP2, band interpolation and Boltzmann transport (8 atoms, 5 bands, 257 irreducible k-points): 7 s on 4 vCPUs (Intel Xeon).", "Together these used 11 vCPU-minutes."]}}